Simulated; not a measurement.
{"formula": "YSc3Se6", "space_group": "P2_1/m", "property": "point defect", "of": {"defect": "interstitial H"}, "method": {"name": "r²SCAN supercell at one k-point, searched from several starting structures in PBEsol, corrected for its size, and set against HSE06's band edges", "program": "VASP 6.6.1, with our DFT code for the band edges and the permittivity, and pydefect 0.10.1 for the correction", "known_error": "Hydrogen's levels were 0.07 eV from measured ones on average in eight semiconductors; formation energies were 0.5 eV off for Schottky and Frenkel pairs, nearly all in halides, and a like calculation of neutral oxygen vacancies was 0.8 eV off."}, "notes": ["Charges from +1 to −1 were calculated, in a supercell of 60 atoms whose images lie 11.4 Å apart. There, at one mean-value k-point, away from Γ, VASP relaxed eleven defect structures with PBEsol, and then, with r²SCAN, the best at each charge that the defect held. A relaxation stops, often at its first step in the second functional, once it is predicted to gain under 4 meV more in the first or 8 meV in the second, and that gain is counted. One that runs out of steps may have up to 50 meV left. The size correction (after Kumagai and Oba) uses a static permittivity of 18 to 22 by axis.", "H₂ is taken as no richer than at 1000 K and 1 bar, and all else is at 0 K.", "Only its likeliest places were calculated, so a lower one may have been missed. Only the nearest neighbours are listed, so longer bonds may be left out."], "values": {"host_band_gap_eV": 1.17, "stable_charges": [1, 0], "transition_levels": [{"charges": "+1/0", "above_valence_band_eV": 1.14, "below_conduction_band_eV": 0.03, "kind": "shallow donor"}], "formation_energy_with_fermi_level_at_valence_band_top_eV": {"+1": 0.58, "0": 1.72, "-1": 2.92}, "formation_energy_with_fermi_level_in_mid_gap_eV": 1.16, "growth_for_these_energies": {"favours_the_defect": "most", "chemical_potentials_from_elements_at_0_K_eV": {"H": -0.71}, "in_equilibrium_with": ["H₂ gas at 1000 K and 1 bar"]}}, "structure": {"cell": {"a": 11.561, "b": 3.909, "c": 11.381, "beta": 112.37}, "sites": [["Y", "2e", 0.0491, 0.25, 0.2056], ["Sc", "2e", 0.1662, 0.25, 0.5957], ["Sc", "2e", 0.437, 0.25, 0.338], ["Sc", "2e", 0.7058, 0.25, 0.9802], ["Se", "2e", 0.1064, 0.25, 0.9684], ["Se", "2e", 0.3923, 0.25, 0.5616], ["Se", "2e", 0.4534, 0.25, 0.113], ["Se", "2e", 0.7418, 0.25, 0.757], ["Se", "2e", 0.7911, 0.25, 0.2385], ["Se", "2e", 0.9264, 0.25, 0.5878]], "relaxed_in": "r²SCAN", "starting_structure": "a calculated one from the Alexandria database"}, "ground_state": {"method": "r²SCAN", "program": "our DFT code", "energy_above_hull_meV_per_atom": 38, "magnetic_order": "none"}, "notes_on_the_results": {"notes": ["Aligned by the mean electrostatic potential, HSE06's valence-band top lies 0.21 eV below r²SCAN's, and its conduction-band bottom 0.18 eV above r²SCAN's, whose gap is 0.78 eV with the supercell's settings. Unless it is said below, a deep level stays put while those edges move, so its depth changes by that edge's shift.", "The level (+1/0) is shallow: no deeper state of its electron was found by a search that began in PBEsol, and a hydrogen-like model with a calculated band mass of 0.8 free-electron masses binds it by roughly 0.028 eV. No negative state was found to be stable in the gap (though −1 misses by only 0.03 eV).", "At a charge of +1, it has 1 Se at 1.51 Å.", "At a charge of −1 it or the atoms near it can rearrange, but the best such structure that was found misses being stable by 0.03 eV where it comes nearest: it has 3 Sc at 2.06 Å and 1 Se at 2.36 Å.", "The remaining notes are on the crystal's structure and ground state.", "At its size, the gap in r²SCAN is typically 20 to 40% too narrow, by our tests, and can be under half the real one."]}, "run_times": {"this_property": ["Our DFT code, r²SCAN single point (20 atoms, 24 k-points): 44 s on 4 vCPUs (Intel Xeon).", "Our DFT code, HSE06 single point (20 atoms, 48 k-points): 3.9 min on 32 vCPUs (Intel Xeon).", "Our DFT code, r²SCAN single point with band energies (20 atoms, 48 k-points, bands at 4 k-points): 11 s on 16 vCPUs (AMD EPYC).", "Our DFT code, r²SCAN DFPT Γ-point phonons, permittivity and Born charges with their ground state (20 atoms, 90 k-points, further k-points of its own for the field's response): 5.5 min on 16 vCPUs (AMD EPYC).", "pydefect, finite-size charge corrections, 11 runs: 2 s each on 4 vCPUs (Intel Xeon), summing to 22 s.", "Its runs, timed or not, include those on the perfect crystal, and any on an element, but not those behind its hull of competing phases."]}}